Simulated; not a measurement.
{"formula": "Zr2AgIn2", "space_group": "C2/m", "property": "electric field gradients and quadrupole couplings", "method": {"name": "r²SCAN", "program": "dft", "known_error": "In our tests on 74 crystals, 83 quadrupole couplings of various elements lay typically 10% from the measured ones, and within 25% four times in five, though small ones can be far off."}, "notes": ["The gradients are for atoms at rest. Vzz is the tensor's principal value of largest size. A coupling is the size of eQVzz/h, for the isotope's tabulated quadrupole moment Q (Stone, IAEA, INDC(NDS)-0833, 2021). A site's number counts its element's sites in the structure's order.", "Spin–orbit coupling is left out, which can move the gradients at and beside In. In our tests it moved some heavy elements' by next to nothing, and Bi's in Bi₂Se₃ by over half."], "caution": "Some of these results are doubtful; see the notes after them.", "structure": {"cell": {"a": 12.318, "b": 3.276, "c": 10.6, "beta": 96.2}, "sites": [["Zr", "4i", 0.048, 0, 0.1487], ["Zr", "4i", 0.1552, 0, 0.4316], ["Ag", "4i", 0.2489, 0, 0.7629], ["In", "4i", 0.3483, 0, 0.0524], ["In", "4i", 0.4331, 0, 0.3546]], "relaxed_in": "r²SCAN", "starting_structure": "a calculated one from the Alexandria database"}, "values": {"sites": {"Zr1": {"Vzz_1e21_V_per_m2": 5.17, "asymmetry": 0.02, "isotope": "91Zr", "quadrupole_coupling_size_MHz": 22.0, "highest_NQR_line_MHz": 6.6}, "Zr2": {"Vzz_1e21_V_per_m2": -5.3, "asymmetry": 0.95, "isotope": "91Zr", "quadrupole_coupling_size_MHz": 22.6, "highest_NQR_line_MHz": 6.01}, "Ag": {"Vzz_1e21_V_per_m2": 3.16, "asymmetry": 0.5}, "In1": {"Vzz_1e21_V_per_m2": -4.65, "asymmetry": 0.44, "Vzz_axis": "at 37° to its shortest bond (to Ag)", "isotope": "115In", "quadrupole_coupling_size_MHz": 86.7, "highest_NQR_line_MHz": 14.2}, "In2": {"Vzz_1e21_V_per_m2": -13.4, "asymmetry": 0.41, "Vzz_axis": "at 73° to its shortest bond (to Ag)", "isotope": "115In", "quadrupole_coupling_size_MHz": 250, "highest_NQR_line_MHz": 41.0}}}, "ground_state": {"method": "r²SCAN", "program": "dft", "energy_above_hull_meV_per_atom": 123, "magnetic_order": "none"}, "notes_on_the_results": {"notes": ["By Löwdin's projections, In1's p orbital along the axis of Vzz holds 0.86 electrons, and the two across it 0.74 each on average; In2's p orbital along the axis of Vzz holds 0.95 electrons, and the two across it 0.75 each on average. These counts move charge from anions to cations, so they compare only between sites with like neighbours, and to about 0.03 electron. In our tests such counts followed large changes of a gradient, but not always those of about 10%.", "At Zr1, Zr2 and Ag, a coarser mesh of k-points may change the gradient by up to a quarter, or by 0.04 × 10²¹ V/m² where it is small.", "Where the asymmetry is near 1, Vzz's sign and axis say little."]}, "run_times": {"this_property": ["r²SCAN single point with electric field gradients, 2 runs (10 atoms): 28 s (1,960 k-points) and 29 s (960 k-points) on 16 vCPUs.", "r²SCAN single point (10 atoms, 450 k-points): 38 s on 16 vCPUs (Intel Xeon).", "Together these used 25 vCPU-minutes."]}}